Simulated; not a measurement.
{"formula": "Dy2GeO5", "space_group": "C2/c", "property": "effective masses", "method": {"name": "r²SCAN without spin–orbit coupling or phonons, as the bare bands' conductivity masses, averaged over each edge's carriers at 300 K", "program": "Our DFT code and BoltzTraP2 26.3.1"}, "notes": ["A carrier's mass is the harmonic mean over directions.", "The distance to the next band is the least at one k-point, among the states within 0.1 eV of the edge.", "Real 4f levels, which are left out, can lie within the gap, and then take the place of a band edge.", "Values are capped at 50 mₑ. A heavier mass is only rough, and the interpolation's noise can make it far too light.", "The remaining notes are on the crystal's structure and ground state.", "Dy is calculated as trivalent, with its 4f electrons held in the core, so their moment and levels are left out. Its PAW file is pslibrary's, regenerated with an added f projector that was set by agreement with VASP.", "The gap in r²SCAN is usually too narrow, but the 4f levels that are left out, above all Pr's and Tb's, can really lie inside a wide gap, and make the real one narrower still."], "caution": "Some of these results are doubtful; see the notes after them.", "values": {"electron_mass_mₑ": 0.45, "electron_masses_by_direction_mₑ": {"at 16° from the normal to the bc plane": 0.42, "along b": 0.46, "at 16° from c": 0.49}, "electron_density_of_states_mass_mₑ": 0.45, "effective_density_of_conduction_states_at_300_K_per_cm3": 7.5e+18, "conduction_bottom_at": "Γ", "distance_to_the_next_conduction_band_eV": 1.19, "hole_mass_mₑ": 3.8, "hole_masses_by_direction_mₑ": {"along c": 1.5, "along b": 11, "normal to the bc plane": "over 50"}, "hole_density_of_states_mass_mₑ": 7.4, "effective_density_of_valence_states_at_300_K_per_cm3": 5.1e+20, "valence_top_at": "Γ", "distance_to_the_next_valence_band_eV": 0.08}, "structure": {"cell": {"a": 14.886, "b": 6.802, "c": 10.418, "beta": 121.99}, "sites": [["Dy", "8f", 0.0347, 0.2422, 0.4628], ["Dy", "8f", 0.1367, 0.1324, 0.8354], ["Ge", "8f", 0.1848, 0.405, 0.3101], ["O", "8f", 0.0177, 0.0983, 0.8987], ["O", "8f", 0.0831, 0.5015, 0.1376], ["O", "8f", 0.1155, 0.2001, 0.32], ["O", "8f", 0.1965, 0.1537, 0.6742], ["O", "8f", 0.2042, 0.4292, 0.9505]], "relaxed_in": "r²SCAN", "starting_structure": "a calculated one from the Materials Project"}, "ground_state": {"method": "r²SCAN", "program": "our DFT code", "energy_above_hull_meV_per_atom": 2, "magnetic_order_without_4f_moments": "none"}, "notes_on_the_results": {"notes": ["Holes, whose edge lies at Γ: 1.48 mₑ along c, 10.7 along b and 92 normal to the bc plane, with a harmonic mean of 3.84. Their density-of-states mass, with all bands and valleys, is 7.41 mₑ. At the edge's own wavevector, the next band lies 0.22 eV lower. Among the states within 0.1 eV of the edge, that vertical distance falls to about 0.08 eV."], "on_the_method": {"known_error": "We have no test on bands as narrow as its holes', whose masses depend strongly on the functional, and whose real carriers often hop as small polarons."}}, "run_times": {"this_property": ["Our DFT code, r²SCAN single point with band energies, 5 runs (32 atoms, 24 k-points): from 14 s (bands at 37 k-points) to 86 s (bands at 320 k-points) on 16 vCPUs (AMD EPYC), summing to 4.0 min.", "Our DFT code, r²SCAN single point with band energies (32 atoms, 24 k-points, bands at 5 k-points): 20 s on 4 vCPUs (AMD EPYC).", "BoltzTraP2, band interpolation and Boltzmann transport (32 atoms, 9 bands, 533 irreducible k-points): 26 s on 4 vCPUs (Intel Xeon).", "Together these used 68 vCPU-minutes."]}}